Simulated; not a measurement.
{"formula": "La6Si2SbTe3", "space_group": "C2/m", "property": "electric field gradients and quadrupole couplings", "method": {"name": "r²SCAN+rVV10", "program": "dft", "known_error": "In our tests on 74 crystals, 83 quadrupole couplings of various elements lay typically 10% from the measured ones, and within 25% four times in five, though small ones can be far off."}, "notes": ["The gradients are for atoms at rest. Vzz is the tensor's principal value of largest size. A coupling is the size of eQVzz/h, for the isotope's tabulated quadrupole moment Q (Stone, IAEA, INDC(NDS)-0833, 2021). A site's number counts its element's sites in the structure's order.", "Spin–orbit coupling is left out, which can move the gradients at and beside Sb and Te. In our tests it moved some heavy elements' by next to nothing, and Bi's in Bi₂Se₃ by over half."], "caution": "Some of these results are doubtful; see the notes after them.", "structure": {"cell": {"a": 19.836, "b": 4.507, "c": 9.149, "beta": 103.95}, "sites": [["La", "4i", 0.1671, 0, 0.1047], ["La", "4i", 0.1729, 0, 0.5692], ["La", "4i", 0.4909, 0, 0.7496], ["Si", "4i", 0.3329, 0, 0.6661], ["Sb", "2a", 0, 0, 0], ["Te", "2c", 0, 0, 0.5], ["Te", "4i", 0.3364, 0, 0.1665]], "relaxed_in": "r²SCAN+rVV10", "starting_structure": "a calculated one from the Alexandria database"}, "values": {"sites": {"La1": {"Vzz_1e21_V_per_m2": 1.36, "asymmetry": 0.39, "isotope": "139La", "quadrupole_coupling_size_MHz": 6.77, "highest_NQR_line_MHz": 1.43}, "La2": {"Vzz_1e21_V_per_m2": 0.98, "asymmetry": 0.4, "isotope": "139La", "quadrupole_coupling_size_MHz": 4.89, "highest_NQR_line_MHz": 1.03}, "La3": {"Vzz_1e21_V_per_m2": -1.7, "asymmetry": 0.06, "isotope": "139La", "quadrupole_coupling_size_MHz": 8.46, "highest_NQR_line_MHz": 1.81}, "Si": {"Vzz_1e21_V_per_m2": 0.38, "asymmetry": 0.19}, "Sb": {"Vzz_1e21_V_per_m2": 2.23, "asymmetry": 0.23, "Vzz_axis": "at 58° to its shortest bond (to La)", "isotope": "121Sb", "quadrupole_coupling_size_MHz": 29.3, "highest_NQR_line_MHz": 8.69}, "Te1": {"Vzz_1e21_V_per_m2": -1.24, "asymmetry": 0.78}, "Te2": {"Vzz_1e21_V_per_m2": -1.31, "asymmetry": 0.1}}}, "ground_state": {"method": "r²SCAN+rVV10", "program": "dft", "energy_above_hull_meV_per_atom": 9, "magnetic_order": "none"}, "notes_on_the_results": {"notes": ["By Löwdin's projections, Sb's p orbital along the axis of Vzz holds 1.31 electrons, and the two across it 1.29 each on average. These counts move charge from anions to cations, so they compare only between sites with like neighbours, and to about 0.03 electron. In our tests an imbalance of under 0.2 electron followed the gradient poorly.", "At La1, La2, La3, Si, Te1 and Te2, a coarser mesh of k-points may change the gradient by up to a quarter, or by 0.04 × 10²¹ V/m² where it is small."]}, "run_times": {"this_property": ["r²SCAN+rVV10 single point with electric field gradients, 2 runs (12 atoms): 18 s (240 k-points) and 28 s (525 k-points) on 16 vCPUs (AMD EPYC).", "r²SCAN+rVV10 single point (12 atoms, 240 k-points): 26 s on 16 vCPUs (AMD EPYC).", "Together these used 19 vCPU-minutes."]}}